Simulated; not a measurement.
{"title": "First ligand exchange, on hydroxylated monoclinic ZrO₂(-111), with 4.5 bridging OH per nm²: Ta(NtBu)(NEt₂)₃ binds at O–H and loses NEt₂ as HNEt₂", "sort": "first ligand exchange", "process": "Steps of this sort occur in a precursor's half-cycle of atomic layer deposition. These molecules and this surface are one of many combinations that were calculated for comparison, and need not be a working process.", "equation": "O–H* + Ta(NtBu)(NEt₂)₃ → O–Ta(NtBu)(NEt₂)₂* + HNEt₂", "notation": "A star marks what is bound to the surface. NtBu is tert-butylimido and NEt₂ is diethylamido.", "surface": "hydroxylated monoclinic ZrO₂(-111), with 4.5 bridging OH per nm²", "molecules": ["Ta(NtBu)(NEt₂)₃, (tert-butylimido)tris(diethylamido)tantalum (TBTDET)", "HNEt₂, diethylamine"], "series": [{"series": "on several surfaces: Ta(NtBu)(NEt₂)₃ binds at X–H and loses NEt₂ as HNEt₂", "what_changes": "the surface", "here": "hydroxylated monoclinic ZrO₂(-111), with 4.5 bridging OH per nm²"}, {"series": "on hydroxylated monoclinic ZrO₂(-111), with 4.5 bridging OH per nm²: Ta(NtBu)(NEt₂)₃ loses one NEt₂ after another, the first as it arrives from the gas", "what_changes": "the number of ligands already lost", "here": 0}], "method": {"slab": "The slab was cut from the bulk crystal, with 3 trilayers, of which the lowest is held. Water was split on it, at places that were sought with the learned potential PET-MAD and ranked in r²SCAN+rVV10. Its back has the same ending, which is held too. The cell has r²SCAN+rVV10's own lattice constants. Every OH bridges two Zr, whereas half of those on the like face of HfO₂ are terminal, so the two differ in their sites as well as their cation. For this record DFT relaxed all but the 45 held atoms of the slab's 126 (Zr₃₆H₁₂O₇₈), in a periodic cell of 11.97 by 12.18 Å at 114° (1.33 nm²) that is 30 Å high.", "dft": "Plane-wave PAW DFT in our DFT code, with a cutoff of 540 eV (around which the plane waves fade out), the Γ point alone, Gaussian smearing of 0.01 eV and a dipole correction. Each gas is one molecule in a box, at the same cutoff. Structures were converged on r²SCAN+rVV10's own forces, to 0.03 eV/Å unless a doubt says otherwise, by our optimiser, in which a learned potential only chooses the next point. Each energy is then a single point with a search for lower electronic states, magnetic ones included. The values in HSE06-D3(BJ), rev-vdW-DF2, RPBE and ωB97M-V are such single points on r²SCAN+rVV10's structures, and not those methods' own minima or saddles. RPBE has no dispersion term, so can put a state that dispersion binds, as it does a large adsorbed molecule, far too high. The values on a finer k-mesh are single points on the same structures. VASP 6.6.1 repeated r²SCAN+rVV10's single points, with its own PAW datasets and a cutoff of 600 eV.", "search": "Paths were searched with the potential PET-MAD (PET-MAD-S 1.6, learned from r²SCAN without spin), with D3(BJ) added. From 22 choices of reacting atoms it relaxed 214 poses with the bonds half made, tried to climb from 32 of them to saddles, and drove the bonds from 20 other starts, and found 42 paths, repeats included. The choices were of these sorts: at an OH bonded to two Zr, with that group's own hydrogen; at an O atom bonded to three Zr, with the proton of a neighbour, an OH bonded to two Zr; at an OH bonded to two Zr, with that group's own hydrogen, from a start that also touches an O atom bonded to three Zr. A second learned potential made 192 further searches for saddles and relaxed 200 poses of the adsorbed gas. 6 of the lowest paths were then tried in DFT. The record gives one that runs downhill from the gas if there is one, and otherwise the lowest, preferring those without side reactions. Each saddle has a negative curvature in DFT, and was followed down on both sides. A lower path, or another reaction altogether, may exist. Any barrier between the gas and the path's start wasn't searched for in DFT.", "zero_point_terms": "They are harmonic, from the vibrations of 17 atoms at and around the reacting bonds, with all the others held. Each is for r²SCAN+rVV10's own states, and needn't suit a method whose value is between others. None is given for a value whose free molecule isn't wholly among those atoms.", "warnings": "The optimiser's points go through the program's interface for dynamics, which can warn of a trajectory's energy whenever the search jumps to an unrelated structure. A real change of electronic state at a given structure shows against its single point, and is then listed as a doubt."}, "known_errors": ["This sort of step missed our check against measurements. Against 4 measured apparent activation energies, of silanes with silica's OH and of water with Al–CH₃, with zero-point terms added, r²SCAN+rVV10 was off by 0.27 eV on average (31% of their mean size), and too low in 2. On the same structures the error was 0.26 eV (30%) in HSE06-D3(BJ), 0.28 eV (33%) in rev-vdW-DF2, 0.48 eV (56%) in RPBE. Of 5 differences over 0.3 eV between those cases, r²SCAN+rVV10 had the right sign in 3, and was off by 0.45 eV (55%) on average. One reference was measured in supercritical CO₂, and one is our slope through two measured rates. No barrier of a metal precursor, or on a nitride, was checked. As a rough test of energies, one molecule's ligand exchanges in r²SCAN+rVV10 released this share of a whole cycle's measured heat, which includes the film's condensation: 72% for Al₂O₃.", "In 97 random steps of this kind, searched with one potential, a second search with twice the tries found a path more than 0.1 eV lower, or one with no barrier, in 16, where barriers averaged 0.9 eV. Three slower ones hadn't ended, and neither search can find a mechanism that wasn't among its routes.", "On our structures, mostly of non-metals, VASP's single points repeated 133 of r²SCAN+rVV10's barriers to 0.008 eV on average (1% of their mean size), and 159 reaction energies to 0.012 eV (1%). A finer k-mesh moved such values by under 0.01 eV on average (under 1%), and by 0.17 eV at most.", "Energies are electronic ones, extrapolated to no smearing, with no zero-point, thermal or entropy terms and no spin–orbit coupling. They hold for this slab and coverage, and the slab's size wasn't varied for this case."], "doubts": ["Some of these results are doubtful; see the notes after them."], "reacting_bonds": {"site_and_mechanism": "at an OH bonded to two Zr, with that group's own hydrogen, from a start that also touches an O atom bonded to three Zr (as the search began, since a pair that it drew together doesn't meet on the path)", "bonds_to_form": ["H125–N159", "Ta127–O119"], "bonds_to_break": ["O119–H125"], "pairs_that_the_search_drew_together": ["Ta127–O107"], "bonds_free_to_break_or_stay": ["Ta127–N159"]}, "outcome": "One saddle was found on the path. The path's largest rise is from the path's end to the products apart.", "values": [{"quantity": "barrier", "definition": "The energy of the saddle less that of the path's start.", "eV": {"r²SCAN+rVV10": 0.04, "HSE06-D3(BJ)": 0.04, "rev-vdW-DF2": 0.01, "RPBE": -0.06, "ωB97M-V": 0.04, "r²SCAN+rVV10 on a finer k-mesh": 0.04, "r²SCAN+rVV10 in VASP": 0.04}, "agreement": "The slab's 4 methods with dispersion span 0.03 eV. RPBE, without dispersion, has the opposite sign to r²SCAN+rVV10.", "zero_point_term_to_add_eV": {"r²SCAN+rVV10": -0.02}}, {"quantity": "saddle's energy from the gas", "definition": "The energy of the saddle less that of the reactants apart. It's negative where the saddle lies below the gas's level.", "eV": {"r²SCAN+rVV10": -1.46, "HSE06-D3(BJ)": -1.8, "rev-vdW-DF2": -1.01, "RPBE": 1.98, "ωB97M-V": -1.68, "r²SCAN+rVV10 on a finer k-mesh": -1.45, "r²SCAN+rVV10 in VASP": -1.49}, "agreement": "The slab's 4 methods with dispersion agree on the sign, and span 0.79 eV, or 54% of r²SCAN+rVV10's value. RPBE, without dispersion, has the opposite sign to r²SCAN+rVV10."}, {"quantity": "reverse barrier", "definition": "The energy of the saddle less that of the path's end.", "eV": {"r²SCAN+rVV10": 1.12, "HSE06-D3(BJ)": 1.12, "rev-vdW-DF2": 1.11, "RPBE": 0.92, "ωB97M-V": 1.14, "r²SCAN+rVV10 on a finer k-mesh": 1.12, "r²SCAN+rVV10 in VASP": 1.12}, "agreement": "The slab's 4 methods with dispersion span 0.03 eV, or 3% of r²SCAN+rVV10's value.", "zero_point_term_to_add_eV": {"r²SCAN+rVV10": -0.1}}, {"quantity": "largest rise", "definition": "Each method's own largest rise from one state to a later one, between the reactants and the products, among the states that it calculated. In r²SCAN+rVV10 it's from the path's end to the products apart.", "eV": {"r²SCAN+rVV10": 0.37, "HSE06-D3(BJ)": 0.27, "rev-vdW-DF2": 0.28, "RPBE": 2.04, "ωB97M-V": 0.48, "r²SCAN+rVV10 on a finer k-mesh": 0.37, "r²SCAN+rVV10 in VASP": 0.38}, "agreement": "The slab's 4 methods with dispersion span 0.21 eV, or 57% of r²SCAN+rVV10's value."}, {"quantity": "adsorption energy", "definition": "The energy of the path's start less that of the reactants apart. It's negative where the gas binds. The value includes a change of the surface's own, in which Zr103–O119 parted. Only places near the reacting sites were searched.", "eV": {"r²SCAN+rVV10": -1.5, "HSE06-D3(BJ)": -1.83, "rev-vdW-DF2": -1.03, "RPBE": 2.04, "ωB97M-V": -1.73, "r²SCAN+rVV10 on a finer k-mesh": -1.49, "r²SCAN+rVV10 in VASP": -1.52}, "agreement": "The slab's 4 methods with dispersion agree on the sign, and span 0.80 eV, or 53% of r²SCAN+rVV10's value. RPBE, without dispersion, has the opposite sign to r²SCAN+rVV10."}, {"quantity": "reaction energy", "definition": "The energy of the products apart less that of the reactants apart. It's negative where the step releases energy. The surface after was relaxed from this path's end, and may not be in its lowest form.", "eV": {"r²SCAN+rVV10": -2.21, "HSE06-D3(BJ)": -2.64, "rev-vdW-DF2": -1.85, "RPBE": -0.08, "ωB97M-V": -2.34, "r²SCAN+rVV10 on a finer k-mesh": -2.2, "r²SCAN+rVV10 in VASP": -2.22}, "agreement": "The slab's 4 methods with dispersion agree on the sign, and span 0.79 eV, or 36% of r²SCAN+rVV10's value. RPBE, without dispersion, has the same sign as r²SCAN+rVV10."}, {"quantity": "reaction energy to the lowest product found", "definition": "The same equation's energy, to the lowest product of a separate search over sites and conformers, which a learned potential proposed and DFT relaxed. No path to that product was calculated. This case's series take this value. Its route or site, before it relaxed: at an OH bonded to two Zr, with that group's own hydrogen, from a start that also touches an O atom bonded to three Zr. In it O107 is bonded to Ta127, Zr100, Zr103 and Zr97; O119 is bonded to Ta127 and Zr97; Ta127 is bonded to O119, N132, N174, N159 and O107.", "eV": {"r²SCAN+rVV10": -2.66, "HSE06-D3(BJ)": -3.06, "rev-vdW-DF2": -2.18, "RPBE": -0.11, "ωB97M-V": -2.8, "r²SCAN+rVV10 on a finer k-mesh": -2.65, "r²SCAN+rVV10 in VASP": -2.68}, "agreement": "The slab's 4 methods with dispersion agree on the sign, and span 0.88 eV, or 33% of r²SCAN+rVV10's value. RPBE, without dispersion, has the same sign as r²SCAN+rVV10."}, {"quantity": "reaction energy before anything leaves", "definition": "The energy of the path's end less that of the reactants apart.", "eV": {"r²SCAN+rVV10": -2.58, "HSE06-D3(BJ)": -2.91, "rev-vdW-DF2": -2.13, "RPBE": 1.06, "ωB97M-V": -2.82, "r²SCAN+rVV10 on a finer k-mesh": -2.57, "r²SCAN+rVV10 in VASP": -2.6}, "agreement": "The slab's 4 methods with dispersion agree on the sign, and span 0.78 eV, or 30% of r²SCAN+rVV10's value. RPBE, without dispersion, has the opposite sign to r²SCAN+rVV10."}, {"quantity": "desorption energy of what leaves", "definition": "The energy of the products apart less that of the path's end. It includes the surface's relaxation afterwards, and no barrier to it was searched for.", "eV": {"r²SCAN+rVV10": 0.37, "HSE06-D3(BJ)": 0.27, "rev-vdW-DF2": 0.28, "RPBE": -1.14, "ωB97M-V": 0.48, "r²SCAN+rVV10 on a finer k-mesh": 0.37, "r²SCAN+rVV10 in VASP": 0.38}, "agreement": "The slab's 4 methods with dispersion agree on the sign, and span 0.21 eV, or 57% of r²SCAN+rVV10's value. RPBE, without dispersion, has the opposite sign to r²SCAN+rVV10."}], "notes": ["No rate is given, since the barrier or the vibrations that were calculated don't support one."], "states": {"about": "All of these are r²SCAN+rVV10's, unless a key names another method. An atom's number is its place in the cell, and a bonded neighbour is any atom within about 1.3 times the sum of the covalent radii, which at a saddle can be a mere contact. Energies count from the surface before the step, with any arriving gas far away. An imaginary wavenumber is from DFT's curvature along a direction that the optimiser's model gave, so its size is a lower limit. Stiff vibrations are the harmonic ones above 1300 cm⁻¹, of the atoms around the reacting bonds alone. A slab's gap and edges are those of the whole thin slab at its k-points, surface states and underside included, so they aren't the material's own. Where a molecule has no bound empty level, its LUMO is a state of its box. The dipole is the whole cell's, and is positive where its positive end is on top.", "in_order": [{"state": "the surface before the step", "is": "a minimum", "lengths_Å": {"O119–H125": 0.96}, "stiff_vibrations_per_cm": [3778], "bonded_neighbours_Å": {"O107": "Zr100 2.05, Zr103 2.17, Zr97 2.20", "O119": "H125 0.96, Zr97 2.19, Zr103 2.36", "H125": "O119 0.96"}, "bader_charges_e": {"O107": -1.3, "O119": -1.26, "H125": 0.56}, "gap_eV": {"r²SCAN+rVV10": 4.43, "HSE06-D3(BJ)": 5.56}, "band_edges_from_the_vacuum_eV": {"r²SCAN+rVV10": {"highest_filled": -6.52, "lowest_empty": -2.09}, "HSE06-D3(BJ)": {"highest_filled": -7.22, "lowest_empty": -1.67}}, "dipole_e_Å": 0.0}, {"state": "the arriving gas", "is": "a molecule of TaC₁₆H₃₉N₄", "lengths_Å": {"Ta127–N159": 2.0}, "bonded_neighbours_Å": {"Ta127": "N132 1.78, N144 1.98, N159 2.00, N174 2.02", "N159": "C160 1.46, C158 1.46, Ta127 2.00"}, "bader_charges_e": {"Ta127": 2.5, "N159": -1.25}, "homo_lumo_gap_eV": {"r²SCAN+rVV10": 4.31, "HSE06-D3(BJ)": 4.84}}, {"state": "the path's start", "is": "a minimum", "energy_eV": -1.5, "lengths_Å": {"H125–N159": 2.56, "Ta127–O119": 2.18, "O119–H125": 0.97, "Ta127–O107": 3.72, "Ta127–N159": 2.07}, "bonded_neighbours_Å": {"O107": "Zr100 2.11, Zr97 2.18, Zr103 2.21", "O119": "H125 0.97, Ta127 2.18, Zr97 2.24", "H125": "O119 0.97", "Ta127": "N132 1.77, N174 2.01, N159 2.07, N144 2.27, O119 2.18", "N159": "C160 1.45, C158 1.45, Ta127 2.07"}, "bader_charges_e": {"O107": -1.33, "O119": -1.29, "H125": 0.57, "Ta127": 2.58, "N159": -1.23, "sum over the atoms from the gas": 0.02}, "gap_eV": {"r²SCAN+rVV10": 2.42, "HSE06-D3(BJ)": 3.36}, "dipole_e_Å": 0.2, "other_bonds_since_the_reactants": "Zr103–N144 formed, and Zr103–O119 parted"}, {"state": "the saddle", "is": "a saddle", "energy_eV": -1.46, "lengths_Å": {"H125–N159": 2.05, "Ta127–O119": 2.17, "O119–H125": 0.98, "Ta127–O107": 3.79, "Ta127–N159": 2.13}, "angles_deg": {"O119–H125–N159": 114, "Ta127–N159–H125": 71, "H125–O119–Ta127": 92, "N159–Ta127–O119": 75}, "imaginary_wavenumber_per_cm": 52, "bonded_neighbours_Å": {"O107": "Zr100 2.11, Zr97 2.19, Zr103 2.20", "O119": "H125 0.98, Ta127 2.17, Zr97 2.21", "H125": "O119 0.98", "Ta127": "N132 1.77, N174 2.01, N159 2.13, N144 2.23, O119 2.17", "N159": "C158 1.45, C160 1.46, Ta127 2.13"}, "bader_charges_e": {"O107": -1.33, "O119": -1.31, "H125": 0.58, "Ta127": 2.59, "N159": -1.24}, "gap_eV": {"r²SCAN+rVV10": 2.52, "HSE06-D3(BJ)": 3.46}, "dipole_e_Å": 0.25, "other_bonds_since_the_reactants": "Zr103–N144 formed, and Zr103–O119 parted"}, {"state": "the path's end", "is": "a minimum", "energy_eV": -2.58, "lengths_Å": {"H125–N159": 1.03, "Ta127–O119": 1.92, "O119–H125": 2.4, "Ta127–O107": 3.58, "Ta127–N159": 2.45}, "bonded_neighbours_Å": {"O107": "Zr100 2.08, Zr103 2.19, Zr97 2.22", "O119": "Ta127 1.92, Zr97 2.12, Zr103 2.69", "H125": "N159 1.03", "Ta127": "N132 1.79, N174 2.03, N144 2.18, N159 2.45, O119 1.92", "N159": "H125 1.03, C160 1.48, C158 1.48, Ta127 2.45"}, "bader_charges_e": {"O107": -1.33, "O119": -1.3, "H125": 0.4, "Ta127": 2.6, "N159": -1.11}, "gap_eV": {"r²SCAN+rVV10": 3.42, "HSE06-D3(BJ)": 4.39}, "dipole_e_Å": 0.44, "other_bonds_since_the_reactants": "Zr103–N144 formed"}, {"state": "the surface after the step", "is": "a minimum", "lengths_Å": {"Ta127–O119": 1.93, "Ta127–O107": 2.24}, "bonded_neighbours_Å": {"O107": "Zr103 2.20, Zr100 2.25, Zr97 2.39, Ta127 2.24", "O119": "Ta127 1.93, Zr97 2.02", "Ta127": "N132 1.79, N174 2.00, N144 2.20, O119 1.93, O107 2.24"}, "bader_charges_e": {"O107": -1.39, "O119": -1.26, "Ta127": 2.6}, "gap_eV": {"r²SCAN+rVV10": 2.94, "HSE06-D3(BJ)": 3.88}, "band_edges_from_the_vacuum_eV": {"r²SCAN+rVV10": {"highest_filled": -5.05, "lowest_empty": -2.11}, "HSE06-D3(BJ)": {"highest_filled": -5.64, "lowest_empty": -1.76}}, "dipole_e_Å": 0.03, "other_bonds_since_the_reactants": "Zr103–N144 formed, and Zr103–O119 parted"}, {"state": "the leaving gas", "is": "a molecule of C₄H₁₁N", "lengths_Å": {"H125–N159": 1.02}, "bonded_neighbours_Å": {"H125": "N159 1.02", "N159": "H125 1.02, C160 1.45, C158 1.46"}, "bader_charges_e": {"H125": 0.33, "N159": -1.04}, "homo_lumo_gap_eV": {"r²SCAN+rVV10": 5.15, "HSE06-D3(BJ)": 5.58}}]}, "structures": {"about": "Positions in Å of the reacting groups and the atoms that hold them, with the vacuum along +z. The slab is periodic in its plane, so two bonded atoms may be printed a cell apart. The minima and saddles are r²SCAN+rVV10's.", "the path's start": "Zr97 7.75 2.06 14.31; Zr100 10.24 -0.41 14.41; Zr103 10.69 3.58 14.91; O107 9.76 1.57 14.99; O119 8.16 3.15 16.23; H125 7.34 3.67 16.29; Ta127 8.71 2.85 18.32; C128 11.31 -0.08 17.78; C129 10.10 -0.01 18.71; C130 9.10 -1.12 18.35; C131 10.56 -0.23 20.16; N132 9.48 1.28 18.59; H133 11.07 0.36 16.81; H134 11.66 -1.11 17.65; H135 12.14 0.51 18.18; H136 9.56 -2.10 18.46; H137 8.78 -1.02 17.31; H138 8.22 -1.07 18.99; H139 9.71 -0.22 20.84; H140 11.26 0.57 20.46; H141 11.08 -1.19 20.26; C142 11.93 4.01 19.66; C143 11.77 3.73 18.17; N144 10.48 4.02 17.51; C145 10.09 5.43 17.79; C146 11.11 6.53 17.45; H147 11.28 3.38 20.26; H148 11.74 5.05 19.92; H149 12.97 3.79 19.94; H150 11.97 2.68 18.01; H151 12.57 4.31 17.65; H152 9.88 5.53 18.86; H153 9.16 5.62 17.25; H154 11.79 6.73 18.28; H155 10.61 7.47 17.22; H156 11.76 6.22 16.62; C157 4.76 3.75 17.54; C158 5.62 3.33 18.74; N159 6.69 2.41 18.43; C160 6.22 1.08 18.09; C161 5.74 0.26 19.29; H162 3.96 4.44 17.84; H163 4.28 2.88 17.07; H164 5.37 4.30 16.81; H165 4.96 2.91 19.51; H166 6.04 4.24 19.17; H167 5.41 1.12 17.34; H168 7.05 0.55 17.62; H169 4.88 0.72 19.77; H170 5.43 -0.74 18.97; H171 6.54 0.16 20.03; C172 7.77 2.58 22.15; C173 9.02 2.99 21.38; N174 8.73 3.71 20.14; C175 8.06 4.99 20.37; C176 8.84 5.99 21.23; H177 8.04 1.94 22.99; H178 7.09 2.03 21.49; H179 7.23 3.44 22.56; H180 9.58 2.10 21.11; H181 9.67 3.60 22.03; H182 7.84 5.46 19.40; H183 7.09 4.83 20.85; H184 8.32 6.95 21.25; H185 8.94 5.64 22.26; H186 9.85 6.16 20.84", "the saddle": "Zr97 7.75 2.07 14.30; Zr100 10.24 -0.40 14.41; Zr103 10.70 3.58 14.88; O107 9.77 1.58 14.98; O119 8.09 3.13 16.20; H125 7.18 3.42 16.41; Ta127 8.60 2.96 18.30; C128 11.06 -0.08 17.83; C129 9.80 0.02 18.72; C130 8.76 -1.00 18.25; C131 10.18 -0.28 20.17; N132 9.26 1.35 18.62; H133 10.87 0.42 16.88; H134 11.36 -1.12 17.67; H135 11.90 0.45 18.29; H136 9.16 -2.02 18.33; H137 8.52 -0.84 17.20; H138 7.86 -0.93 18.85; H139 9.30 -0.25 20.81; H140 10.90 0.46 20.54; H141 10.64 -1.27 20.25; C142 11.81 3.89 19.71; C143 11.68 3.68 18.20; N144 10.41 4.03 17.54; C145 10.07 5.44 17.81; C146 11.13 6.50 17.48; H147 11.14 3.23 20.26; H148 11.60 4.91 20.02; H149 12.83 3.65 20.00; H150 11.87 2.63 17.99; H151 12.49 4.27 17.73; H152 9.84 5.57 18.88; H153 9.16 5.67 17.25; H154 11.83 6.65 18.31; H155 10.67 7.47 17.28; H156 11.75 6.18 16.64; C157 4.23 3.80 17.97; C158 5.50 3.63 18.80; N159 6.49 2.75 18.22; C160 6.00 1.40 18.00; C161 5.63 0.63 19.27; H162 3.53 4.48 18.46; H163 3.71 2.86 17.79; H164 4.47 4.27 17.00; H165 5.21 3.32 19.82; H166 5.94 4.63 18.91; H167 5.13 1.39 17.32; H168 6.79 0.85 17.48; H169 4.79 1.10 19.79; H170 5.33 -0.39 19.02; H171 6.48 0.60 19.95; C172 7.57 2.81 22.22; C173 8.82 3.07 21.38; N174 8.55 3.78 20.13; C175 7.96 5.10 20.36; C176 8.78 6.04 21.24; H177 7.83 2.17 23.07; H178 6.81 2.30 21.63; H179 7.14 3.72 22.62; H180 9.27 2.12 21.11; H181 9.55 3.62 21.98; H182 7.80 5.59 19.39; H183 6.96 5.00 20.81; H184 8.32 7.03 21.26; H185 8.83 5.68 22.27; H186 9.80 6.15 20.88", "the path's end": "Zr97 7.77 2.11 14.31; Zr100 10.25 -0.40 14.41; Zr103 10.67 3.58 14.90; O107 9.82 1.56 14.94; O119 8.24 3.29 16.01; H125 6.15 2.38 16.76; Ta127 8.58 3.16 17.90; C128 10.96 0.03 17.91; C129 9.68 0.25 18.75; C130 8.66 -0.83 18.38; C131 10.03 0.12 20.24; N132 9.14 1.57 18.51; H133 10.82 0.47 16.91; H134 11.19 -1.03 17.82; H135 11.82 0.53 18.36; H136 9.09 -1.82 18.56; H137 8.40 -0.77 17.32; H138 7.76 -0.74 18.99; H139 9.14 0.22 20.85; H140 10.75 0.89 20.53; H141 10.48 -0.86 20.44; C142 11.67 3.73 19.77; C143 11.69 3.57 18.26; N144 10.52 4.07 17.52; C145 10.35 5.51 17.84; C146 11.52 6.45 17.56; H147 10.79 3.24 20.20; H148 11.67 4.77 20.09; H149 12.56 3.26 20.20; H150 11.79 2.51 18.02; H151 12.60 4.08 17.89; H152 10.10 5.60 18.89; H153 9.48 5.87 17.28; H154 12.29 6.37 18.34; H155 11.18 7.49 17.55; H156 12.02 6.21 16.62; C157 3.79 3.38 17.92; C158 5.28 3.66 18.09; N159 6.21 2.54 17.77; C160 5.79 1.26 18.37; C161 5.83 1.24 19.88; H162 3.26 4.33 17.94; H163 3.40 2.75 18.72; H164 3.56 2.88 16.98; H165 5.48 3.96 19.12; H166 5.58 4.50 17.45; H167 4.79 0.99 18.01; H168 6.48 0.51 17.98; H169 5.10 1.93 20.31; H170 5.59 0.24 20.24; H171 6.82 1.51 20.24; C172 7.05 4.15 21.77; C173 8.28 4.01 20.88; N174 8.08 4.34 19.47; C175 7.44 5.64 19.26; C176 8.08 6.86 19.93; H177 7.28 3.79 22.78; H178 6.21 3.56 21.38; H179 6.72 5.19 21.86; H180 8.64 2.98 20.93; H181 9.09 4.63 21.31; H182 7.37 5.82 18.18; H183 6.40 5.61 19.61; H184 7.45 7.73 19.75; H185 8.16 6.73 21.01; H186 9.07 7.09 19.55"}, "notes_on_the_results": {"doubts": ["One of the potential's lowest adsorbed complexes reacted as DFT relaxed it, by this step or another, so there may be a way with no barrier, or a deeper well before the saddle."]}, "run_times": ["search for the step's paths with the learned potential PET-MAD and D3(BJ) (186 atoms): 12,556 s on 16 vCPUs (AMD EPYC).", "first guesses at the step's saddles with the learned potential PET-MAD and D3(BJ) (186 atoms): 1,309 s on 16 vCPUs (AMD EPYC).", "searches for saddles and their ends with a learned potential, and not DFT, 3 runs (186 atoms): 42 to 371 s each on one shared H100.", "relaxations with a learned potential, and not DFT, 2 runs (170 to 186 atoms): 69 to 71 s each on one shared H100.", "checks of the proposed structures with the learned potential PET-MAD and D3(BJ), 2 runs (186 atoms): 161 to 827 s each on 8 vCPUs (AMD EPYC, Intel Xeon).", "r²SCAN+rVV10 relaxation in our DFT code, with the learned potential PET-MAD choosing the steps, 10 runs (126 to 186 atoms): 37 to 670 s each on 16 vCPUs (AMD EPYC, Intel Xeon).", "r²SCAN+rVV10 single point in our DFT code, with a search for lower electronic states, 15 runs (126 to 186 atoms): 74 to 542 s each on 16 vCPUs (AMD EPYC, Intel Xeon, Intel Xeon 6975P-C).", "r²SCAN+rVV10 relaxation of a molecule in our DFT code, with the learned potential PET-MAD choosing the steps (60 atoms): 102 s on 16 vCPUs (AMD EPYC).", "r²SCAN+rVV10 single point of a molecule in our DFT code, with a search for lower electronic states, 2 runs (60 atoms): 69 to 125 s each on 16 vCPUs (AMD EPYC, Intel Xeon).", "r²SCAN+rVV10 search for saddles and their ends in our DFT code, with the learned potential PET-MAD choosing the steps (186 atoms): 6,010 s on 16 vCPUs (Intel Xeon).", "search for the lowest product with the learned potential PET-MAD and D3(BJ) (186 atoms): 832 s on 16 vCPUs (Intel Xeon).", "r²SCAN+rVV10 relaxation of a molecule in our DFT code, with the learned potential PET-MAD choosing the steps, 2 runs (16 atoms): 37 to 38 s each on 8 vCPUs (AMD EPYC).", "r²SCAN+rVV10 single point of a molecule in our DFT code, with a search for lower electronic states, 3 runs (16 atoms): 42 to 45 s each on 8 vCPUs (AMD EPYC, AMD EPYC 9755).", "rev-vdW-DF2 single point in our DFT code, with a search for lower electronic states, 2 runs (126 to 170 atoms): 42 to 134 s each on 16 vCPUs (AMD EPYC, Intel Xeon).", "RPBE single point in our DFT code, with a search for lower electronic states, 2 runs (126 to 170 atoms): 33 to 48 s each on 16 vCPUs (AMD EPYC).", "HSE06-D3(BJ) single point in our DFT code, with a search for lower electronic states (170 atoms): 478 s on 16 vCPUs (AMD EPYC).", "ωB97M-V single point in our DFT code, with a search for lower electronic states (170 atoms): 4,765 s on 16 vCPUs (Intel Xeon).", "rev-vdW-DF2 single point of a molecule in our DFT code, with a search for lower electronic states (60 atoms): 58 s on 16 vCPUs (AMD EPYC).", "RPBE single point of a molecule in our DFT code, with a search for lower electronic states (60 atoms): 29 s on 16 vCPUs (AMD EPYC).", "HSE06-D3(BJ) single point of a molecule in our DFT code, with a search for lower electronic states (60 atoms): 14 s on one H200.", "ωB97M-V single point of a molecule in our DFT code, with a search for lower electronic states (60 atoms): 56 s on one H200.", "rev-vdW-DF2 single point of a molecule in our DFT code, with a search for lower electronic states (16 atoms): 25 s on 8 vCPUs (AMD EPYC).", "RPBE single point of a molecule in our DFT code, with a search for lower electronic states (16 atoms): 19 s on 8 vCPUs (AMD EPYC).", "HSE06-D3(BJ) single point of a molecule in our DFT code, with a search for lower electronic states (16 atoms): 35 s on 8 vCPUs (AMD EPYC).", "ωB97M-V single point of a molecule in our DFT code, with a search for lower electronic states (16 atoms): 86 s on 8 vCPUs (AMD EPYC).", "HSE06-D3(BJ) single point in our DFT code, with a search for lower electronic states (126 atoms): 21 s on one H200.", "ωB97M-V single point in our DFT code, with a search for lower electronic states (126 atoms): 47 s on one H200.", "rev-vdW-DF2 single points on 4 structures in our DFT code, with a search for lower electronic states (186 atoms): 261 s on 16 vCPUs (AMD EPYC).", "RPBE single points on 4 structures in our DFT code, with a search for lower electronic states (186 atoms): 187 s on 16 vCPUs (AMD EPYC).", "HSE06-D3(BJ) single points on 4 structures in our DFT code, with a search for lower electronic states (186 atoms): 2,654 s on 16 vCPUs (Intel Xeon).", "ωB97M-V single points on 4 structures in our DFT code, with a search for lower electronic states (186 atoms): 9,976 s on 16 vCPUs (AMD EPYC).", "r²SCAN+rVV10 single points on 4 structures in our DFT code, with a search for lower electronic states (186 atoms): 2,240 s on 16 vCPUs (Intel Xeon).", "r²SCAN+rVV10 force constants by finite differences in our DFT code, 6 runs (60 to 186 atoms): 352 to 2,562 s each on 16 vCPUs (AMD EPYC, Intel Xeon, Intel Xeon 6975P-C).", "r²SCAN+rVV10 force constants by finite differences in our DFT code (16 atoms): 297 s on 8 vCPUs (AMD EPYC)."]}